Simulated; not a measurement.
{"formula": "Cs2Sn3Br8", "space_group": "C2/m", "property": "electric field gradients and quadrupole couplings", "method": {"name": "r²SCAN+rVV10", "program": "dft", "known_error": "In our tests on 74 crystals, 83 quadrupole couplings of various elements lay typically 10% from the measured ones, and within 25% four times in five, though small ones can be far off."}, "notes": ["The gradients are for atoms at rest. Vzz is the tensor's principal value of largest size. A coupling is the size of eQVzz/h, for the isotope's tabulated quadrupole moment Q (Stone, IAEA, INDC(NDS)-0833, 2021). A site's number counts its element's sites in the structure's order.", "Spin–orbit coupling is left out, which can move the gradients at and beside Sn. In our tests it moved some heavy elements' by next to nothing, and Bi's in Bi₂Se₃ by over half.", "The remaining notes are on the crystal's structure and ground state.", "The gap of a halide in r²SCAN+rVV10 is typically 25 to 35% too narrow, by our tests."], "caution": "Some of these results are doubtful; see the notes after them.", "structure": {"cell": {"a": 16.912, "b": 7.938, "c": 8.03, "beta": 107.77}, "sites": [["Cs", "4i", 0.2626, 0, 0.7998], ["Sn", "2a", 0, 0, 0], ["Sn", "4h", 0, 0.2345, 0.5], ["Br", "4i", 0.1268, 0, 0.3554], ["Br", "4i", 0.3976, 0, 0.5426], ["Br", "8j", 0.0975, 0.2528, 0.8713]], "relaxed_in": "r²SCAN+rVV10", "starting_structure": "a calculated one from the Alexandria database"}, "values": {"sites": {"Cs": {"Vzz_1e21_V_per_m2": 4.58, "asymmetry": 0.9, "isotope": "133Cs", "quadrupole_coupling_size_MHz": 0.38, "highest_NQR_line_MHz": 0.074}, "Sn1": {"Vzz_1e21_V_per_m2": -2.1, "asymmetry": 0.4}, "Sn2": {"Vzz_1e21_V_per_m2": 4.9, "asymmetry": 0.67}, "Br1": {"Vzz_1e21_V_per_m2": 6.19, "asymmetry": 0.66, "Vzz_axis": "towards a neighbouring Sn", "isotope": "79Br", "quadrupole_coupling_size_MHz": 46.2, "highest_NQR_line_MHz": 24.7}, "Br2": {"Vzz_1e21_V_per_m2": -22.4, "asymmetry": 0.34, "Vzz_axis": "at 90° to its shortest bond (to Sn)", "isotope": "79Br", "quadrupole_coupling_size_MHz": 167, "highest_NQR_line_MHz": 85.1}, "Br3": {"Vzz_1e21_V_per_m2": -13.5, "asymmetry": 0.38, "Vzz_axis": "at 90° to its shortest bond (to Sn)", "isotope": "79Br", "quadrupole_coupling_size_MHz": 101, "highest_NQR_line_MHz": 51.4}}}, "ground_state": {"method": "r²SCAN+rVV10", "program": "dft", "energy_above_hull_meV_per_atom": 69, "magnetic_order": "none"}, "notes_on_the_results": {"notes": ["By Löwdin's projections, Br1's p orbital along the axis of Vzz holds 1.75 electrons, and the two across it 1.84 each on average; Br2's p orbital along the axis of Vzz holds 1.93 electrons, and the two across it 1.69 each on average; Br3's p orbital along the axis of Vzz holds 1.89 electrons, and the two across it 1.75 each on average. These counts move charge from anions to cations, so they compare only between sites with like neighbours, and to about 0.03 electron. In our tests such counts followed large changes of a gradient, but not always those of about 10%.", "Where the asymmetry is near 1, Vzz's sign and axis say little.", "The remaining notes are on the crystal's structure and ground state.", "The crystal's relaxation moved far from the starting structure."]}, "run_times": {"this_property": ["r²SCAN+rVV10 single point with electric field gradients (13 atoms, 100 k-points): 15 s on 16 vCPUs (Intel Xeon).", "r²SCAN+rVV10 single point (13 atoms, 100 k-points): 17 s on 16 vCPUs (Intel Xeon).", "Together these used 8.5 vCPU-minutes."]}}